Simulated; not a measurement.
{"formula": "InNbO4", "space_group": "P2/c", "property": "barrier to an ion's migration", "of": {"ion": "In", "charge": 3, "mechanism": "vacancy", "path": "the easiest"}, "method": {"name": "HSE06 in a supercell, on paths from nudged elastic bands in the learned potential PET-MAD", "program": "The DFT code, with UPET 0.3.1 and ASE 3.30 for the paths", "known_error": "In our tests on 21 barriers of charged defects in insulators, nearly all of them vacancies, HSE06 missed the measured one by 0.16 eV on average and was too low in 17, where r²SCAN missed by 0.13 eV; none of those had a charge of over 2, for which supercells err more."}, "notes": ["The barrier is the least energy, above the lowest form of one isolated vacancy, at which the hops that were found join into an endless path. The energy to make the vacancy, its binding to other defects, and zero-point motion are left out.", "The potential's own values come from structures that the learned potential PET-MAD relaxed and DFT didn't. The potential was trained on r²SCAN, and has no notion of charge.", "HSE06 samples the supercell's whole zone with one special k-point.", "Within one search, any second potential only recalculates the energies, with no atom moved, and its figures aren't given here.", "Fixed settings of the search for hops, unless a run says otherwise: BFGS relaxes the defect's forms to 0.015 eV/Å or for 150 steps, whichever comes first. A band starts with 5 to 9 images between its ends, and has springs of 1 eV/Å² and the improved tangent. FIRE moves it to 0.3 eV/Å or for 25 steps, and then, with its top image climbing and looser limits for the others, to 0.04 eV/Å or for 80 steps. A band that passes a resting place is split there. A top image that hasn't settled is then moved on its own, by BFGS. A hop is given up if its ends relax to other places, if over 0.12 eV/Å is left on its top image, or if an atom jumps over 2.2 Å between images. In a larger cell BFGS relaxes each form and saddle to 0.01 eV/Å or for 110 steps, with a saddle kept from moving along its band. Any band still running 120 minutes into the search is stopped, and so is any relaxation at 180 minutes.", "Fixed settings of DFT's correction of a hop: it takes up to 10 quasi-Newton steps, which start from the potential's force constants and move no atom over 0.2 Å. They end once the next is predicted to change the energy by under 0.02 eV, or 0.06 after the last that is allowed, and that change is added. A saddle whose first forces reach 0.15 eV/Å (rms) is also tested by a step off it, if any step is left. HSE06 takes its own such steps after the semilocal functional's, from that one's geometry and force constants wherever it has settled the cell.", "The remaining notes are on the crystal's structure and ground state.", "In a wide-gap oxide of Ti, V, Nb, Ta, Mo or W, the gap in r²SCAN is typically 0 to 15% below the measured edge of absorption, by our tests."], "caution": "Some of these results are doubtful; see the notes after them.", "structure": {"cell": {"a": 4.859, "b": 5.797, "c": 5.153, "beta": 91.02}, "sites": [["In", "2e", 0, 0.1812, 0.25], ["Nb", "2f", 0.5, 0.6783, 0.25], ["O", "4g", 0.2404, 0.1188, 0.5985], ["O", "4g", 0.2851, 0.3974, 0.0615]], "relaxed_in": "r²SCAN", "starting_structure": "a measured one from the Crystallography Open Database"}, "values": {"barrier_eV": 2.26, "path_crosses_the_crystal": "along c", "hops_calculated_in_DFT": [{"between": "two In sites", "length_Å": 3.32, "direction": "in the bc plane", "saddle_above_the_lowest_form_eV": 2.26}], "neighbours_of_the_moving_ion": {"at_the_limiting_saddle": "2 O at 1.89 Å", "nearest_other_atom_there": "O at 2.30 Å", "nearest_O_there_had_they_not_moved": "1.44 Å", "nearest_O_when_it_is_on_its_lattice_site": "6 at 2.12 to 2.24 Å"}, "by_the_learned_potential_alone": {"barrier_without_size_correction_eV": null, "energies_along_the_limiting_hop_without_size_correction_eV": [1.26, 1.35, 1.21, 0.17, 0.0, 0.66, 1.41, 0.69, 0.02, 0.14, 1.19, 1.36, 1.27], "limiting_hop_bows_by_Å": 0.1}}, "ground_state": {"method": "r²SCAN", "program": "dft", "energy_above_hull_meV_per_atom": 0, "magnetic_order": "none"}, "notes_on_the_results": {"notes": ["The supercell has 48 atoms and repeats every 9.1 Å, with the crystal's lattice held. The vacancy is made by removing In³⁺, against a uniform background charge, so no polaron goes with it. A real vacancy may take a lower charge than that. The lattice is r²SCAN's, and HSE06's own could give another barrier. The potential has no notion of charge, so its own energies may be those of another charge.", "The barrier isn't corrected for the strain between the defect and its periodic copies, which is often worth 0.1 eV. The potential's correction, from a cell of 288 atoms (15.5 Å), wasn't applied, since the potential is too far from HSE06 here. By a sum over point charges, the charge's interaction with its copies makes the barrier too high by about 2.7 eV divided by the static permittivity, which wasn't calculated.", "In the potential, and before any correction for the cell's size, the limiting hop has a resting place on the way, 1.40 eV below the saddle.", "For comparison, r²SCAN by the DFT code puts the limiting saddle 2.39 eV above the same form of the vacancy, in the same supercell, where HSE06 has 2.26.", "On the vacancy as r²SCAN had relaxed it, HSE06 found forces of 0.30 eV/Å (rms), and took 1 step, which moved atoms by up to 0.04 Å. On the saddle as r²SCAN had relaxed it, HSE06 found forces of 0.36 eV/Å (rms), and took 2 steps, which moved atoms by up to 0.05 Å.", "In the potential the limiting hop starts and ends above the vacancy's lowest form, with the atoms round it relaxed differently. DFT started the vacancy only from the potential's lowest form, which needn't be the lowest in DFT.", "The potential's own barrier has no value, since the top of a hop that may decide the barrier changes from 1.41 to 0.05 eV between supercells of 48 and 288 atoms. Taken as they stand, its energies give 1.41 eV in this supercell.", "The search follows a limited number of forms and hops, and can miss a lower path. Of 7 candidate hops, 3 were followed to a saddle."]}, "run_times": {"this_property": ["HSE06 single point, 7 runs: from 16 s (12 atoms, 24 k-points) to 2.0 min (47 atoms, 1 k-point, charged cell) on 16 vCPUs, summing to 6.2 min.", "r²SCAN single point, 21 runs: from 4 s (12 atoms, 24 k-points) to 27 s (47 atoms, 1 k-point, charged cell) on 4 vCPUs (AMD EPYC), summing to 5.3 min.", "The learned potential PET-MAD, relaxations and nudged elastic bands for a vacancy's hops (47 atoms, at least 3 paths, minima and saddles relaxed again with 287 atoms): 6.5 min on 16 vCPUs (AMD EPYC).", "The learned potential PET-MAD, finite-difference Hessian to precondition DFT's steps, 2 runs (47 atoms): 28 to 32 s each on 4 vCPUs (Intel Xeon).", "Together these used 3.8 vCPU-hours."]}}